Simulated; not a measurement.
{"film": "amorphous In–Ga–Zn oxide (In:Ga:Zn = 2:1:2)", "defect": "an oxygen vacancy", "series": "Oxygen vacancies in amorphous In–Ga–Zn oxide (In:Ga:Zn = 2:1:2), from site to site", "method": "Plane-wave PAW DFT in our DFT code, at the one k-point (¼, ¼, ¼) and at the film's own fixed lattice. r²SCAN found the structures, with the middle of a smooth cutoff at 330 eV in the searches and then at 540 eV. HSE06, DD-PBE0 and HISS are single points at those structures, at 510 eV. DD-PBE0 has 1/ε∞ = 0.265 of exact exchange, by the film's calculated ε∞, and HISS is a double range-separated hybrid. An even number of electrons was relaxed without spin, and then tested for a lower magnetic state in r²SCAN, but in the hybrids only at saddles with a narrow gap. \"HSE06, relaxed\" is no single point, but has each structure converged again in HSE06. At each charge DFT relaxed starting structures about the site, and for a full shell that stayed there a learned potential proposed more. The lowest form at the site was taken, which needn't be the lowest in the cell. Where hops were searched, it then settled, step by step, into any lower minimum that it reaches with its electrons kept, either over less than 0.2 eV or, if that minimum is no hop away, by a way no higher than its lowest hop. Values are for the settled form unless they say otherwise. A vacancy lies at that O site of the perfect film which is left over when all O are matched to those by the least movement, so it can move while trapped electrons stay on some of the same metals. An ionised one often settles at another site, and its main level then includes that move. Annealing, which wasn't done, would let an ionised one find lower sites and the glass close up further about it, and so raise its levels. A formation energy has the Fermi level at the conduction edge, counts O from ½O₂ and H from ½H₂ at rest, and has Kumagai and Oba's correction for a charge's images. A level (q/q′) is the Fermi level at which those charges tie. Levels are counted from the same method's conduction edge in the perfect cell, with its atoms at rest, so a negative one is in the gap and a positive one in the band. That edge is at Γ, from a 2×2×2 mesh. Electrons that spread over more than a quarter of the atoms are the band's, and give no value. Atoms' shares and charges, lengths and harmonic wavenumbers are r²SCAN's. A free energy adds the ideal gas and three modes for each atom that comes or goes, and no other change in the film's vibrations or edges. To see whether the glass itself had relaxed, each full shell's form was undone, with any missing O put back in the best of up to 25 holes. A form one hop away wasn't, and may include such a gain. It's the end of one of the lowest few hops, and others may end lower. In, Ga and Zn count as bonded to O within 2.65, 2.35 and 2.5 Å, and to H within 2.45, 2.2 and 2.25. A bond to O is broken or made if it passes that by 0.15 Å on both sides. Coordinates are in Å from the O, the vacant site, the H or the middle of two H.", "film's_making": "The film is modelled by 7 cubic, periodic and stoichiometric cells of 161 atoms, with no surface and no hydrogen of their own. A learned potential cooled each from a melt, at 10 K/ps from 1,900 to 700 K, at no pressure. 1 more of this film's cells was dropped for beginning to crystallise. r²SCAN relaxed the cells to zero pressure, though a cube keeps a shear stress of about 1 GPa, and aged them: it put a vacancy (neutral, and +2) or a proton at each O, or a hydride beside each metal atom, relaxed, undid that and relaxed again, and kept any form that was over 0.04 eV lower with no O–O or metal–metal bond. A wider search can still find lower ones. A sputtered or ALD film isn't made so, and its structure may differ.", "known_errors": "At 34 sites r²SCAN's search was repeated with twice the effort and another seed. Of their 60 forms, 49 kept their energy within 0.05 eV. Seven came out lower, by up to 0.4 eV (about 30% of r²SCAN's gap), and four higher, by up to 0.75. Forms in five compositions were relaxed again in cells eight times as large, in r²SCAN at the lower cutoff and with no new search. Some bare vacancies then gave their electrons to the band, and fell by 0.4 to 1.5 eV (30% of r²SCAN's gap or more), so the small cell can hold forms that a film wouldn't. They were all three neutral ones whose filled level lay within 0.3 eV of the conduction edge, three of 13 from there to 0.7, and seven of nine at +1 within 0.6, but none of 13 deeper forms. With electrons kept at the defect, 39 levels moved by 0.05 eV (root mean square; 4% of that gap), and 81 formation energies by 0.06, but 20 others, in which more than five atoms move over 0.5 Å, by 0.18 (15%). At the same structures, 16 r²SCAN levels differed in VASP by 0.04 eV, and 40 formation energies by 0.07 (root mean squares; 3 and 5% of the gap). From each method's conduction edge, 29 levels lay on average 0.57 eV higher in r²SCAN than in the RPA with G₀W₀'s edge, and 0.40 higher in HSE06 (19 and 14% of G₀W₀'s gap). DD-PBE0's and HISS's differed from the RPA's by 2 and 5% of it (root mean squares), though their gaps are 17% wider. Where the ionised vacancy barely stays at its site, how far it settles depends on the search. ", "lab_check": "We found no measured thermodynamic level or formation energy of this defect in an amorphous film, so those and their trends with composition are unchecked. In crystalline ZnO, each method makes the vacancy deep, with no stable +1 charge, as is observed. Its filled level's depth there was 32% (1.0 eV) less than its absorption peak's energy in HSE06, which misses our bar of 0.8 eV, and 9 to 11% less in DD-PBE0 and HISS. With no bar set, 53 neutral vacancies' filled levels in amorphous InGaZnO₄ were compared with the mean optical depths of states in two sorts of transistor, which were put down to vacancies only by comparison with DFT. On average HSE06's were 17 and 31% too shallow, DD-PBE0's 36 and 13% too deep, and HISS's within 15%. HSE06's gap of amorphous InGaZnO₄ is 21% under measured ones, and DD-PBE0's and HISS's are 8 to 9% over.", "cell": {"atoms": "In28 Ga14 Zn28 O91", "side_Å": 12.62, "film's_density_g/cm³": 6.03}, "site": "cell 3, site 140 (In2Zn2), an O that was chosen at random, apart from its cell's others", "that_O_in_the_perfect_film": {"its_metals_(and_how_many_O_each_has)": "Zn at 1.93 Å (4 O), Zn at 1.93 Å (4 O), In at 2.16 Å (6 O), In at 2.22 Å (6 O)", "Bader_charge_e": -1.28, "electron's_potential_energy_over_the_mean_at_O_eV": -0.21, "atoms_within_3.5_Å_xyz": "O 0.00 0.00 0.00; Zn 0.59 -1.78 0.43; Zn -1.23 -0.24 -1.47; In 1.44 1.60 -0.12; In -1.34 0.93 1.50; O -2.45 0.98 -0.46; O 0.22 2.34 1.67; O 1.58 -2.16 -1.23; O 2.41 0.59 1.61; O -0.16 -0.37 2.98; O 0.53 2.29 -1.96; O -2.60 -1.73 -1.02; O -0.74 -3.01 1.10; Ga 1.72 -0.61 2.88; O -2.70 -0.65 1.98; O 1.87 -2.24 1.81; O 2.97 0.94 -1.57"}, "cell's_gap_eV": {"r²SCAN": 1.2, "HSE06": 2.32, "DD-PBE0": 3.15, "HISS": 3.23, "HSE06, relaxed": 2.36}, "calculated_static_permittivity_in_the_correction": 13.2, "charges": [{"charge": "+2", "starting_structures": "29, of which 1 went to another place or bonding", "has_settled_at_another_O_site": {"its_metals_(and_how_many_O_each_has)": "Zn at 1.91 Å (4 O), Zn at 2.08 Å (4 O), In at 2.09 Å (5 O), In at 2.22 Å (5 O)", "Bader_charge_e": -1.28, "electron's_potential_energy_over_the_mean_at_O_eV": 0.0}, "from_the_chosen_site_Å": 3.29, "film's_change": {"furthest_move": "O by 3.32 Å", "move_over_0.5_Å": "5 O, 3 Zn and 1 In", "bonds_broken": "2 In–O and 4 Zn–O", "bonds_made": "5 In–O and 5 Zn–O"}, "atoms_within_3.5_Å_xyz": "Zn -1.00 1.21 0.84; O -1.86 0.37 -0.67; In 0.30 -2.04 0.95; O 1.10 0.65 -2.00; O 0.24 2.72 0.43; O -0.04 0.91 2.64; O -1.57 -2.36 0.25; Zn 1.74 2.14 -0.81; In -1.16 0.23 -2.68; O 1.89 -1.32 2.01; O 1.83 -2.30 -1.05; Zn 2.66 -0.59 -1.63; O 2.69 1.71 0.90", "formation_energy_eV": {"r²SCAN": 1.82, "HSE06": 2.05, "DD-PBE0": 2.82, "HISS": 3.32, "HSE06, relaxed": 2.12}, "of_which_the_images'_correction_in_r²SCAN_eV": 0.35, "formation_energy_at_the_chosen_site,_before_it_settles_eV": {"r²SCAN": 3.79, "HSE06": 4.11, "DD-PBE0": 4.89, "HISS": 5.54, "HSE06, relaxed": 4.17}}, {"charge": "+1", "starting_structures": "4, of which 2 gave electrons to the conduction band", "trapped_electrons": {"of_the_highest_filled_level": "Zn with 3 O has 19% (and gains 0.29 e), Zn with 3 O has 17% (and gains 0.27 e), In with 5 O has 6% (and gains 0.14 e)", "closest_of_those_metals": "Zn–Zn at 2.82 Å, against 3.05 in the perfect film"}, "film's_change": {"furthest_move": "O by 0.74 Å", "move_over_0.5_Å": "1 O and 1 Zn", "bonds_broken": "2 Zn–O", "bonds_made": "2 In–O"}, "trapped_electrons'_Kohn–Sham_level_eV": {"r²SCAN": -0.57, "HSE06": -1.12, "DD-PBE0": -1.89, "HISS": -1.7, "HSE06, relaxed": -1.09}, "formation_energy_eV": {"r²SCAN": 4.21, "HSE06": 4.3, "DD-PBE0": 4.71, "HISS": 5.17, "HSE06, relaxed": 4.33}, "of_which_the_images'_correction_in_r²SCAN_eV": 0.09}, {"charge": "0", "starting_structures": "35, of which 1 gave electrons to the conduction band", "trapped_electrons": {"of_the_highest_filled_level": "Zn with 3 O has 16% (and gains 0.48 e), Zn with 3 O has 16% (and gains 0.41 e), In with 5 O has 9% (and gains 0.29 e)", "closest_of_those_metals": "Zn–Zn at 2.51 Å, against 3.05 in the perfect film"}, "film's_change": {"furthest_move": "O by 0.72 Å", "move_over_0.5_Å": "1 O", "bonds_broken": "2 Zn–O", "bonds_made": "2 In–O"}, "atoms_within_3.5_Å_xyz": "Zn -1.02 -0.34 -1.18; Zn 0.53 -1.59 0.34; In 1.31 1.41 -0.16; O -2.29 0.98 -0.32; In -1.58 1.01 1.81; O 0.11 2.22 1.61; O 2.40 0.54 1.54; O -0.14 -0.41 2.93; O 1.65 -2.15 -1.22; O 0.54 2.29 -1.98; O -0.73 -2.95 1.06; O -2.57 -1.71 -0.96; Ga 1.71 -0.64 2.82; O 1.84 -2.25 1.71", "trapped_electrons'_Kohn–Sham_level_eV": {"r²SCAN": -0.51, "HSE06": -1.09, "DD-PBE0": -1.85, "HISS": -1.61, "HSE06, relaxed": -1.13}, "formation_energy_eV": {"r²SCAN": 4.02, "HSE06": 3.88, "DD-PBE0": 3.94, "HISS": 4.39, "HSE06, relaxed": 3.88}}], "level_(+2/0)_from_the_conduction_edge_eV": {"r²SCAN": 1.1, "HSE06": 0.92, "DD-PBE0": 0.56, "HISS": 0.53, "HSE06, relaxed": 0.88}, "stable_charge_at_the_conduction_edge,_before_any_hop": {"r²SCAN": "+2", "HSE06": "+2", "DD-PBE0": "+2", "HISS": "+2", "HSE06, relaxed": "+2"}, "those_methods_agree_on_it": true, "levels_with_every_charge_at_the_chosen_site_eV": {"(+2/0)": {"r²SCAN": 0.11, "HSE06": -0.11, "DD-PBE0": -0.48, "HISS": -0.58, "HSE06, relaxed": -0.15}, "(+2/+1)": {"r²SCAN": 0.42, "HSE06": 0.19, "DD-PBE0": -0.18, "HISS": -0.38, "HSE06, relaxed": 0.16}, "(+1/0)": {"r²SCAN": -0.19, "HSE06": -0.42, "DD-PBE0": -0.78, "HISS": -0.78, "HSE06, relaxed": -0.45}}, "correlation_energy_U_there,_the_second_electron's_level_less_the_first's_eV": {"r²SCAN": -0.61, "HSE06": -0.61, "DD-PBE0": -0.6, "HISS": -0.4, "HSE06, relaxed": -0.61}, "notes": ["At charge +1, in r²SCAN, the highest filled level lies over the conduction edge or within 0.6 eV of it, so in a larger cell the band may take its electrons."], "note_on_the_runs": "A run of rough relaxations has up to four, with the time of all and the steps of the longest.", "run_times": ["rough r²SCAN relaxations of a search, in our DFT code, 43 runs (160 to 161 atoms): 42 to 700 s each on 8 vCPUs (AMD EPYC).", "relaxations with a learned potential, and not DFT, 2 runs (160 atoms): 4 to 6 s each on one shared H100.", "r²SCAN relaxation and single point, in our DFT code, 7 runs (160 to 161 atoms): 211 to 283 s each on 8 vCPUs (AMD EPYC).", "single points in HSE06, DD-PBE0, HISS, with the search for lower states, in our DFT code, 5 runs (160 to 161 atoms): 34 to 125 s each on one H200.", "HSE06 relaxation and single point, in our DFT code, 5 runs (160 to 161 atoms): 19 to 38 s each on one H200.", "rough r²SCAN relaxations of a search, in our DFT code (160 atoms): 303 s on 4 vCPUs (Intel Xeon).", "the molecule O₂ in each method, in our DFT code (2 atoms): 48 s on one H200.", "r²SCAN force constants by finite differences, in our DFT code (161 atoms): 181 s on 8 vCPUs (AMD EPYC).", "single points in r²SCAN, HSE06, DD-PBE0, HISS, with the search for lower states, in our DFT code (161 atoms): 119 s on one H200.", "single points in HSE06, with the search for lower states, in our DFT code (161 atoms): 34 s on one H200."]}